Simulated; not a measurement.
{"formula": "LiBaGe2", "space_group": "Pnma", "property": "relaxed structure and formation energy", "method": {"name": "r²SCAN", "program": "dft", "known_error": "On alloys and other crystals with few anions or none in our tests, it missed measured formation enthalpies by 0.05 eV per atom and volumes by 1.5% on average. Its competing phases and elements may have used one too. Put on one zero, their energies agreed within 0.13 meV per atom in nine of ten, but about one magnetic run in fifty ended in another state."}, "notes": ["A learned potential took the relaxation's first steps, and DFT finished it. No distortion of lower symmetry was looked for, except any that an order of spins or orbitals brings, so the crystal may be unstable against one.", "The hull is built from a list of measured and predicted phases of these elements, in the same method. Most of those were relaxed by a learned potential and then loosely by DFT, which in a few left the potential's cell as it was.", "The states at the Fermi level are averaged over about 0.1 eV.", "A label such as Ge1 counts that element's sites, in the structure's order.", "The formation energy is relative to bcc Li, bcc Ba and diamond Ge.", "Our list of phases has no other structure of this formula, so none was compared."], "structure": {"cell": {"a": 7.424, "b": 4.649, "c": 11.908}, "sites": [["Li", "4c", 0.1153, 0.25, 0.0636], ["Ba", "4c", 0.134, 0.25, 0.36], ["Ge", "4c", 0.0348, 0.25, 0.8393], ["Ge", "4c", 0.2021, 0.25, 0.6537]], "relaxed_in": "r²SCAN", "before_relaxation": {"source": "a calculated one from the Materials Project", "space_group": "Pnma", "cell": {"a": 7.441, "b": 4.656, "c": 11.911}, "sites": [["Li", "4c", 0.1157, 0.25, 0.0629], ["Ba", "4c", 0.1347, 0.25, 0.3601], ["Ge", "4c", 0.034, 0.25, 0.8394], ["Ge", "4c", 0.2016, 0.25, 0.6535]]}}, "values": {"formation_energy_eV_per_atom": -0.621, "energy_above_hull_meV_per_atom": 0, "cohesive_energy_eV_per_atom": 3.46, "band_gap_eV": 0.0, "states_at_fermi_level_per_eV_per_atom": 0.22, "unenhanced_sommerfeld_coefficient_mJ_per_K2_per_mol_of_atoms": 0.52, "density_g_per_cm3": 4.68, "volume_Å3_per_atom": 25.69, "magnetic_order": "none", "dimensions_of_bonding": 3, "is_polar": false, "nearest_neighbours_Å": {"Ge–Ge": 2.47, "Li–Ge": 2.74, "Ba–Ge": 3.39}, "neighbours": {"Li": "5 Ge (1 at 2.74, 2 at 2.83 and 2 at 2.90 Å), 2 Li at 3.26 Å and 5 Ba at 3.53 to 3.96 Å", "Ba": "9 Ge at 3.39 to 3.59 Å and 5 Li at 3.53 to 3.96 Å", "Ge1": "2 Ge at 2.47 and 2.54 Å, 3 Li (1 at 2.74 and 2 at 2.83 Å) and 4 Ba (2 at 3.39 and 2 at 3.55 Å)", "Ge2": "2 Ge at 2.47 and 2.54 Å (117° apart), 2 Li at 2.90 Å and 5 Ba (2 at 3.41, 1 at 3.53 and 2 at 3.59 Å)"}, "lowest_mixture_of_other_formulas": [{"formula": "LiBa2Ge3", "space_group": "Fddd", "share_of_atoms": 0.488, "formation_energy_eV_per_atom": -0.671, "structure_is_from": "the Materials Project"}, {"formula": "Li4Ba3Ge8", "space_group": "C2/m", "share_of_atoms": 0.436, "formation_energy_eV_per_atom": -0.529, "structure_is_by_analogy": true}, {"formula": "Li9Ge4", "space_group": "C2/m", "share_of_atoms": 0.076, "formation_energy_eV_per_atom": -0.388, "structure_is_by_analogy": true}], "energy_above_that_mixture_meV_per_atom": -33}, "notes_on_the_results": {"notes": ["The relaxed crystal is itself among the listed phases, one from the Materials Project, and the Materials Project or the COD lists a sample in its space group.", "No moments survive from a start with parallel spins.", "Its electrons could fill whole bands, but these overlap the next by at least 1.60 eV."]}, "run_times": {"relaxation_and_ground_state": ["The learned potential PET-MAD, first guess at the structure, which DFT may not use (16 atoms): 10 s on 4 vCPUs (AMD EPYC).", "r²SCAN single point, 2 runs (16 atoms): 18 s (96 k-points, light settings) and 24 s (24 k-points, spin-polarised) on 4 vCPUs (AMD EPYC).", "r²SCAN single point, 2 runs (16 atoms): 13 s (96 k-points, spin-polarised, light settings) and 14 s (210 k-points) on 16 vCPUs (AMD EPYC).", "r²SCAN relaxation (16 atoms, 96 k-points, 5 steps): 17 s on 16 vCPUs (AMD EPYC).", "r²SCAN single point with band energies (16 atoms, 112 k-points, bands at 102 k-points): 40 s on 16 vCPUs (Intel Xeon).", "Together these used 26 vCPU-minutes."]}}